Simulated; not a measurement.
{"title": "Se in place of Ge, by its depth in H-covered Ge(110)", "sort": "surface segregation", "process": "epitaxy on Ge from the vapour, or its doping, pretreatment or contamination", "equation": "Se (deep) + Ge (shallow) → Se (shallow) + Ge (deep)", "surface": "H-covered Ge(110): unreconstructed. Each dangling bond bears H.", "series": [{"series": "surface segregation, as the dopant changes (crystal: Ge; face: (110); cover: H)", "what_changes": "the dopant", "here": "Se"}, {"series": "surface segregation, as the crystal changes (dopant: Se; face: (110); cover: H)", "what_changes": "the crystal", "here": "Ge"}, {"series": "surface segregation, as the face changes (dopant: Se; crystal: Ge; cover: H)", "what_changes": "the face", "here": "(110)"}, {"series": "surface segregation, as the cover changes (dopant: Se; crystal: Ge; face: (110))", "what_changes": "the cover", "here": "H"}], "method": {"slab": "The slab has 9 atomic layers, and was built at the bulk's r²SCAN+rVV10 lattice constants. Its lowest layer is held, as is the underside's ending of H. The top's reconstruction and cover were chosen, and weren't tested against others. The dopant was relaxed from the lattice's sites, and from those with four neighbours in the lattice also with one bond stretched. No other form, such as an interstitial, was searched for. For this record DFT relaxed all but the 24 held atoms of the slab's 132 (Ge₁₀₇H₂₄Se), in a periodic cell of 12.00 by 11.31 Å at 90° (1.36 nm²) that is 32.5 Å high.", "dft": "Plane-wave PAW DFT in our DFT code, with a cutoff of 510 eV (around which the plane waves fade out), a 2×2 mesh of k-points shifted from Γ by 0.5 and 0.5 of a step, Gaussian smearing of 0.02 eV and a dipole correction. Each gas is one molecule in a box, at the same cutoff. Structures were converged on r²SCAN+rVV10's own forces, to 0.03 eV/Å unless a doubt says otherwise, by our optimiser, in which a learned potential only chooses the next point. Each energy is then a single point with a search for lower electronic states, magnetic ones included. The values in HSE06-D3(BJ), rev-vdW-DF2, RPBE and ωB97M-V are such single points on r²SCAN+rVV10's structures, and not those methods' own minima or saddles. RPBE has no dispersion term, so can put a state that dispersion binds, as it does a large adsorbed molecule, far too high.", "search": "Each slab was relaxed by DFT from the built lattice, with no search for rebuilt forms, so a lower form may exist."}, "known_errors": ["This sort of step missed our check against measurements. Against 6 measured segregation enthalpies on Si(001) and Ge(001), r²SCAN+rVV10 was off by 0.29 eV on average (53% of their mean size), and too low in 4. On the same structures the error was 0.30 eV (53%) in HSE06-D3(BJ), 0.26 eV (47%) in rev-vdW-DF2, 0.28 eV (51%) in RPBE. Of 9 differences over 0.3 eV between those cases, r²SCAN+rVV10 had the right sign in 8, and was off by 0.39 eV (72%) on average. The references are all one laboratory's, from growth that may not have reached equilibrium, and no compound was checked.", "On our structures, mostly of non-metals, VASP's single points repeated 133 of r²SCAN+rVV10's barriers to 0.008 eV on average (1% of their mean size), and 159 reaction energies to 0.012 eV (1%). A finer k-mesh moved such values by under 0.01 eV on average (under 1%), and by 0.17 eV at most.", "Segregation energies can depend more on the k-mesh than that average, where the dopant gives a carrier. A dopant can also give its carrier to the surface's own states, and its energy then needn't have levelled off by the deep reference's layer.", "Energies are electronic ones, extrapolated to no smearing, with no zero-point, thermal or entropy terms and no spin–orbit coupling. They hold for this slab and coverage, and the slab's size wasn't varied for this case."], "doubts": ["Some of these results are doubtful; see the notes after them."], "values": [{"quantity": "segregation energy to the top atomic layer", "definition": "The neutral slab's energy with the Se atom there, less that with it in the sixth atomic layer, so it's negative where the shallower site is favoured. There is one Se atom to 136 Å² of the face, so neither state is the dilute bulk's. In a covered site the Se atom starts bonded to that site's H.", "eV": {"r²SCAN+rVV10": -0.76, "HSE06-D3(BJ)": -0.91, "rev-vdW-DF2": -0.71, "RPBE": -0.82}, "agreement": "The slab's 3 methods with dispersion agree on the sign, and span 0.20 eV, or 26% of r²SCAN+rVV10's value. RPBE, without dispersion, has the same sign as r²SCAN+rVV10."}, {"quantity": "segregation energy to the second atomic layer", "definition": "As for the value before, at this site.", "eV": {"r²SCAN+rVV10": -0.46, "HSE06-D3(BJ)": -0.54, "rev-vdW-DF2": -0.51, "RPBE": -0.67}, "agreement": "The slab's 3 methods with dispersion agree on the sign, and span 0.08 eV, or 17% of r²SCAN+rVV10's value. RPBE, without dispersion, has the same sign as r²SCAN+rVV10."}, {"quantity": "segregation energy to the third atomic layer", "definition": "As for the value before, at this site.", "eV": {"r²SCAN+rVV10": 0.03, "HSE06-D3(BJ)": 0.04, "rev-vdW-DF2": 0.02, "RPBE": 0.01}, "agreement": "The slab's 3 methods with dispersion agree on the sign, and span 0.02 eV."}, {"quantity": "segregation energy to the fourth atomic layer", "definition": "As for the value before, at this site.", "eV": {"r²SCAN+rVV10": -0.01, "HSE06-D3(BJ)": 0.0, "rev-vdW-DF2": -0.02, "RPBE": -0.02}, "agreement": "The slab's 3 methods with dispersion span 0.02 eV."}, {"quantity": "segregation energy to the top atomic layer, with that site's H gone to the gas as ½ H₂", "definition": "The energy of the slab with a bare Se atom in its top layer and of half a H₂ molecule, less that of the wholly covered slab with the Se atom in the sixth atomic layer.", "eV": {"r²SCAN+rVV10": -1.24, "HSE06-D3(BJ)": -1.33, "rev-vdW-DF2": -1.08, "RPBE": -1.31}, "agreement": "The slab's 3 methods with dispersion agree on the sign, and span 0.25 eV, or 20% of r²SCAN+rVV10's value. RPBE, without dispersion, has the same sign as r²SCAN+rVV10."}], "states": {"about": "All of these are r²SCAN+rVV10's, unless a key names another method. An atom's number is its place in the cell, and a bonded neighbour is any atom within about 1.3 times the sum of the covalent radii, which at a saddle can be a mere contact. Bader's charges are left out where their basins were doubtful, and on a slab with covalent bonds between like atoms, where their signs can mislead. Löwdin's are on another scale, and are too positive by the electrons that their orbitals miss, as their mean shows. Atoms' moments are Hirshfeld's. A slab's gap and edges are those of the whole thin slab at its k-points, surface states and underside included, so they aren't the material's own. Those points omit Γ, so they can overstate even the slab's gap, and serve only to compare states. Where a molecule has no bound empty level, its LUMO is a state of its box. The dipole is the whole cell's, and is positive where its positive end is on top.", "each": [{"state": "Se in the top atomic layer", "formula": "Ge₁₀₇H₂₄Se", "forms_relaxed_by_dft": 1, "bonded_neighbours_Å": {"Se8": "H131 1.51, Ge4 2.52, Ge5 2.52"}, "loewdin_charges_e": {"Se8": 0.13, "mean of all atoms": 0.03}, "gap_eV": {"r²SCAN+rVV10": 1.08, "HSE06-D3(BJ)": 1.46}, "band_edges_from_the_vacuum_eV": {"r²SCAN+rVV10": {"highest_filled": -4.37, "lowest_empty": -3.29}, "HSE06-D3(BJ)": {"highest_filled": -4.51, "lowest_empty": -3.06}}, "dipole_e_Å": 0.21, "positions_Å": "Ge4 1.87 4.04 23.22; Ge5 6.14 4.04 23.22; Se8 4.00 5.04 24.12; H131 4.00 4.02 25.24"}, {"state": "Se in the second atomic layer", "formula": "Ge₁₀₇H₂₄Se", "forms_relaxed_by_dft": 2, "bonded_neighbours_Å": {"Se20": "Ge32 2.50, Ge22 2.53, Ge23 2.53"}, "loewdin_charges_e": {"Se20": 0.02, "mean of all atoms": 0.03}, "gap_eV": {"r²SCAN+rVV10": 1.27, "HSE06-D3(BJ)": 1.64}, "band_edges_from_the_vacuum_eV": {"r²SCAN+rVV10": {"highest_filled": -5.16, "lowest_empty": -3.89}, "HSE06-D3(BJ)": {"highest_filled": -5.34, "lowest_empty": -3.7}}, "dipole_e_Å": -0.4, "positions_Å": "Se20 4.00 7.02 21.23; Ge22 1.95 8.50 21.17; Ge23 6.05 8.50 21.17; Ge32 4.00 5.65 19.14"}, {"state": "Se in the third atomic layer", "formula": "Ge₁₀₇H₂₄Se", "forms_relaxed_by_dft": 2, "bonded_neighbours_Å": {"Se32": "Ge20 2.61, Ge29 2.62, Ge28 2.62, Ge44 2.65"}, "loewdin_charges_e": {"Se32": 0.02, "mean of all atoms": 0.03}, "gap_eV": {"r²SCAN+rVV10": 0.57, "HSE06-D3(BJ)": 0.74}, "band_edges_from_the_vacuum_eV": {"r²SCAN+rVV10": {"highest_filled": -3.76, "lowest_empty": -3.19}, "HSE06-D3(BJ)": {"highest_filled": -3.74, "lowest_empty": -3.01}}, "dipole_e_Å": 0.06, "positions_Å": "Ge20 4.00 7.18 21.43; Ge28 1.88 4.14 19.26; Ge29 6.12 4.14 19.26; Se32 4.00 5.68 19.30; Ge44 4.00 7.17 17.11"}, {"state": "Se in the fourth atomic layer", "formula": "Ge₁₀₇H₂₄Se", "forms_relaxed_by_dft": 2, "bonded_neighbours_Å": {"Se44": "Ge32 2.61, Ge47 2.62, Ge46 2.62, Ge56 2.63"}, "loewdin_charges_e": {"Se44": 0.03, "mean of all atoms": 0.03}, "gap_eV": {"r²SCAN+rVV10": 0.56, "HSE06-D3(BJ)": 0.73}, "band_edges_from_the_vacuum_eV": {"r²SCAN+rVV10": {"highest_filled": -3.79, "lowest_empty": -3.23}, "HSE06-D3(BJ)": {"highest_filled": -3.77, "lowest_empty": -3.04}}, "dipole_e_Å": 0.03, "positions_Å": "Ge32 4.00 5.56 19.41; Se44 4.00 7.06 17.27; Ge46 1.88 8.59 17.25; Ge47 6.12 8.59 17.25; Ge56 4.00 5.56 15.11"}, {"state": "Se in the sixth atomic layer", "formula": "Ge₁₀₇H₂₄Se", "forms_relaxed_by_dft": 2, "bonded_neighbours_Å": {"Se68": "Ge80 2.61, Ge70 2.62, Ge71 2.62, Ge56 2.63"}, "loewdin_charges_e": {"Se68": 0.03, "mean of all atoms": 0.03}, "gap_eV": {"r²SCAN+rVV10": 0.56, "HSE06-D3(BJ)": 0.73}, "band_edges_from_the_vacuum_eV": {"r²SCAN+rVV10": {"highest_filled": -3.81, "lowest_empty": -3.25}, "HSE06-D3(BJ)": {"highest_filled": -3.78, "lowest_empty": -3.06}}, "dipole_e_Å": -0.02, "positions_Å": "Ge56 4.00 5.55 15.40; Se68 4.00 7.06 13.25; Ge70 1.88 8.59 13.25; Ge71 6.13 8.59 13.25; Ge80 4.00 5.56 11.12"}, {"state": "Se in the top atomic layer, without that site's H", "formula": "Ge₁₀₇H₂₃Se", "forms_relaxed_by_dft": 1, "bonded_neighbours_Å": {"Se8": "Ge5 2.43, Ge4 2.43"}, "loewdin_charges_e": {"Se8": -0.12, "mean of all atoms": 0.03}, "moments_muB": {"cell": 1.0, "Ge20": 0.34, "Se8": 0.21}, "gap_eV": {"r²SCAN+rVV10": 0.6, "HSE06-D3(BJ)": 0.88}, "band_edges_from_the_vacuum_eV": {"r²SCAN+rVV10": {"highest_filled": -4.21, "lowest_empty": -3.6}, "HSE06-D3(BJ)": {"highest_filled": -4.32, "lowest_empty": -3.45}}, "dipole_e_Å": -0.01, "positions_Å": "Ge4 1.99 4.11 23.25; Ge5 6.01 4.11 23.25; Se8 4.00 5.36 23.82"}, {"state": "H₂ in the gas", "formula": "H₂", "bonded_neighbours_Å": {"H1": "H2 0.74"}, "loewdin_charges_e": {"H1": 0.04, "mean of all atoms": 0.04}, "homo_lumo_gap_eV": {"r²SCAN+rVV10": 10.91, "HSE06-D3(BJ)": 11.48}}]}, "notes_on_the_results": {"doubts": ["The slab is bonded otherwise in the state “Se in the second atomic layer” than in “Se in the sixth atomic layer” (Ge8–Se20 parted), so the energy between them includes that rebuilding.", "In the state “Se in the top atomic layer”, Se8–Ge20 has opened to 3.18 Å, so the dopant doesn't have all of that site's bonds.", "In the state “Se in the top atomic layer, without that site's H”, Se8–Ge20 has opened to 3.04 Å, so the dopant doesn't have all of that site's bonds."]}, "run_times": ["r²SCAN+rVV10 relaxation in our DFT code, with the learned potential PET-MAD choosing the steps, 9 runs (132 atoms): 175 to 859 s each on 16 vCPUs (AMD EPYC, Intel Xeon).", "r²SCAN+rVV10 single point in our DFT code, with a search for lower electronic states, 9 runs (132 atoms): 408 to 1,633 s each on 16 vCPUs (AMD EPYC, AMD EPYC 9755, Intel Xeon, Intel Xeon 6975P-C).", "r²SCAN+rVV10 relaxation in our DFT code, with the learned potential PET-MAD choosing the steps (131 atoms): 905 s on 32 vCPUs (Intel Xeon).", "r²SCAN+rVV10 single point in our DFT code, with a search for lower electronic states (131 atoms): 708 s on 32 vCPUs (AMD EPYC).", "r²SCAN+rVV10 relaxation of a molecule in our DFT code, with the learned potential PET-MAD choosing the steps (2 atoms): 15 s on 8 vCPUs (AMD EPYC).", "r²SCAN+rVV10 single point of a molecule in our DFT code, with a search for lower electronic states (2 atoms): 18 s on 8 vCPUs (AMD EPYC).", "rev-vdW-DF2 single point in our DFT code, with a search for lower electronic states, 5 runs (132 atoms): 327 to 994 s each on 16 vCPUs (AMD EPYC, Intel Xeon).", "RPBE single point in our DFT code, with a search for lower electronic states, 5 runs (132 atoms): 267 to 1,322 s each on 16 vCPUs (AMD EPYC, Intel Xeon).", "HSE06-D3(BJ) single point in our DFT code, with a search for lower electronic states, 5 runs (132 atoms): 1,069 to 2,462 s each on 32 vCPUs (AMD EPYC, Intel Xeon).", "ωB97M-V single point in our DFT code, with a search for lower electronic states (132 atoms): 5,429 s on 32 vCPUs (Intel Xeon).", "rev-vdW-DF2 single point in our DFT code, with a search for lower electronic states (131 atoms): 180 s on 32 vCPUs (AMD EPYC).", "RPBE single point in our DFT code, with a search for lower electronic states (131 atoms): 553 s on 32 vCPUs (Intel Xeon).", "HSE06-D3(BJ) single point in our DFT code, with a search for lower electronic states (131 atoms): 637 s on 60 vCPUs (AMD EPYC).", "rev-vdW-DF2 single point of a molecule in our DFT code, with a search for lower electronic states (2 atoms): 9 s on 8 vCPUs (AMD EPYC).", "RPBE single point of a molecule in our DFT code, with a search for lower electronic states (2 atoms): 6 s on 8 vCPUs (AMD EPYC).", "HSE06-D3(BJ) single point of a molecule in our DFT code, with a search for lower electronic states (2 atoms): 9 s on 8 vCPUs (AMD EPYC).", "ωB97M-V single point of a molecule in our DFT code, with a search for lower electronic states (2 atoms): 22 s on 8 vCPUs (AMD EPYC)."]}